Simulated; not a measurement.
{"what": "The passage of one Ag atom through graphene with a six-atom hole (one ring) whose 6 rim atoms each carry one F.", "series": ["Metals through graphene with a six-atom hole (one ring) whose 6 rim atoms each carry one F (the metal changes)", "Ag through openings in graphene (the opening changes)"], "method": "Plane-wave PAW DFT in our DFT code, with a smooth cutoff about 570 eV, Gaussian smearing of 0.05 eV, a dipole correction and a search for lower electronic states at each minimum and top. Structures, and every value that names no other method, are from r²SCAN+rVV10 on a shifted 2×2 k-mesh, at its own lattice constant. The values of HSE06+rVV10, rev-vdW-DF2, RPBE are single points at those structures, and not their own minima or saddles. HSE06's rVV10 has our DFT code's own fitted damping. RPBE has no dispersion. VASP 6.6.1 repeated r²SCAN+rVV10's single points with its own PAW datasets, at 600 eV. Each value under energies includes the change that r²SCAN+rVV10 gave on a shifted 4×4 k-mesh. The periodic cell is neutral, with one guest, and the sheet free-standing, with no substrate, metal film or field. Energies are static, with no zero-point or thermal terms, and with collinear spin and no spin–orbit coupling.", "search": "The learned potential PET-MAD-S 1.6 proposed the structures: it dropped the atom on up to ten spots of each face (or of one, where they're alike) and put it at 16 random places in the sheet, all within 2.3 Å of the defect's middle, and relaxed 6 ways through, of which 3 had their minima relaxed in DFT. The minima and tops given here were then relaxed in r²SCAN+rVV10, with every atom free and the cell fixed, the tops by a climbing elastic band. The atom was also dropped into the widest channel in r²SCAN+rVV10 itself. The path is the lowest over all those hops, which may be joined through copies by symmetry. Hops that looked far lower than the highest weren't climbed. No path was tried on which the atom stays behind in place of one of the sheet's, so a lower route may exist. The landings and the path were chosen on the coarser k-mesh. In choosing the deepest minimum, one more within 0.15 eV of the lowest was also compared on the finer one.", "lab_check": "The barriers are unchecked, as we found no measured one for a metal's passage through a known opening. Against related measurements, mostly on supported sheets or bulk crystals, r²SCAN+rVV10 missed two of our marks. Taking a top under the free atom's energy plus 0.3 eV as passable, it gave 4 of 5 reported outcomes (3 of them inferred with DFT's help), but not the only one that was blocked, Au at bilayer silica. For K on graphene it gave a binding 46% (0.46 eV) stronger, and a height just over 7% lower, than those on graphite, against marks of 25% and 7%. It met our marks on 6 bond lengths in graphene's holes (1.2% off on average; 4 are EXAFS fits of N-doped carbon powders) and on adatoms' sites and magnetism (5 of 6 right, but not Co's site).", "known_errors": "The search can miss a lower path or minimum. A second one, with other random starts and twice the effort, moved 5 of 58 random cases' barriers by over 0.1 eV: one down by 0.4 eV (53%), and four up by 8 to 14%. Another learned potential led DFT to a barrier over 0.1 eV lower in 2 of 27 (by 4 to 5%), and to such a deeper minimum in 1 of 28 (by 7% of its binding). Cells about twice as large moved 10 barriers by 0.05 eV on average (1.5% of their mean, but 45% of the smallest), and their binding energies by up to 7%, though the cases that depend most on the k-mesh weren't among them. In 4 cases VASP, on the same structures, differed by up to 0.02 eV in the barrier (at most 8%) and up to 0.13 eV in the binding energy (29% of that one).", "definitions": "A minimum counts if the guest has pulled none of the sheet's atoms from its place and lies within 3.1 Å of the defect's axis, or else only where no other was found. A landing is the lowest such one that an atom dropped from that side relaxed into, which can lie within the sheet, or at which the proposed paths stopped at over 0.5 Å from the middle on that side, if the way from there has the same top. A barrier is the path's top over that landing, so it leaves out the energy to get away again afterwards. The binding energy is the free atom's and the empty sheet's, less that of the deepest minimum that counts, which needn't lie on the path. A height is over the sheet's middle plane, as that lies about the atom. The solid metal is fcc Ag.", "empty_sheet": {"cell": "C66F6", "unstrained_lattice_constant_A": 2.455, "faces_are_alike": true, "widest_straight_channel_radius_to_the_nuclei_A": 1.74, "buckling_A": 0.48, "cell_moment_muB": {"r²SCAN+rVV10": 0.0, "HSE06+rVV10": 0.0, "rev-vdW-DF2": 0.0, "RPBE": 0.0, "r²SCAN+rVV10 in VASP": 0.0}, "work_function_of_the_upper_face_eV": 4.32, "about": "This is the lowest form that was found from starts near the plain cut. One whose atoms have hopped to other sites could be lower.", "largest_move_as_the_opening_relaxed_A": 0.26}, "free_atom_moment_muB": {"r²SCAN+rVV10": 1.0, "HSE06+rVV10": 1.0, "rev-vdW-DF2": 1.0, "RPBE": 1.0, "r²SCAN+rVV10 in VASP": 1.0}, "energies": {"barrier_from_above_eV": {"r²SCAN+rVV10": 1.88, "HSE06+rVV10": 2.44, "rev-vdW-DF2": 1.93, "RPBE": 2.32, "r²SCAN+rVV10 in VASP": 1.85}, "binding_energy_eV": {"r²SCAN+rVV10": 0.27, "HSE06+rVV10": 0.16, "rev-vdW-DF2": 0.14, "RPBE": -0.25, "r²SCAN+rVV10 in VASP": 0.27}, "top_over_the_free_atom_eV": {"r²SCAN+rVV10": 1.61, "HSE06+rVV10": 2.28, "rev-vdW-DF2": 1.79, "RPBE": 2.57, "r²SCAN+rVV10 in VASP": 1.58}, "deepest_minimum_over_the_solid_metal_eV": {"r²SCAN+rVV10": 2.89}, "top_over_the_solid_metal_eV": {"r²SCAN+rVV10": 4.77}, "deepest_minimum_over_an_adatom_on_the_perfect_sheet_eV": {"r²SCAN+rVV10": 0.01, "HSE06+rVV10": 0.01, "rev-vdW-DF2": 0.02, "RPBE": 0.01}, "top_over_an_adatom_on_the_perfect_sheet_eV": {"r²SCAN+rVV10": 1.88, "HSE06+rVV10": 2.46, "rev-vdW-DF2": 1.96, "RPBE": 2.33}}, "agreement": {"barrier_from_above": "The 4 functionals span 0.56 eV (30% of r²SCAN+rVV10's value), and agree on the sign.", "binding_energy": "The 4 functionals span 0.52 eV (193% of r²SCAN+rVV10's value), and differ in sign.", "top_over_the_free_atom": "The 4 functionals span 0.96 eV (60% of r²SCAN+rVV10's value), and agree on the sign."}, "rates": {"about": "log₁₀ of the passages a second of an atom at the upper landing, by Arrhenius's law with an assumed, and not calculated, attempt frequency of 10¹³ per second. It leaves out getting away on the far side, and the atom's leaving by easier ways.", "at_100_C": {"r²SCAN+rVV10": -12.4, "HSE06+rVV10": -20.0, "rev-vdW-DF2": -13.1, "RPBE": -18.3, "spread_in_decades": 7.6}, "at_400_C": {"r²SCAN+rVV10": -1.1, "HSE06+rVV10": -5.3, "rev-vdW-DF2": -1.4, "RPBE": -4.4, "spread_in_decades": 4.2}}, "landing_from_above": {"height_A": 2.82, "nearest_neighbours_A": {"C": [3.0, 3.06, 3.09]}, "guest_hirshfeld_moment_muB": 0.86, "guest_bader_charge_e": 0.02, "largest_move_of_a_sheet_atom_A": 0.03, "cell_moment_muB": {"r²SCAN+rVV10": 1.0, "HSE06+rVV10": 1.0, "rev-vdW-DF2": 1.0, "RPBE": 1.0, "r²SCAN+rVV10 in VASP": 1.0}, "work_function_of_the_upper_face_eV": 4.3}, "top_of_the_path": {"height_A": -0.04, "nearest_neighbours_A": {"C": [2.13, 2.13]}, "guest_hirshfeld_moment_muB": 0.0, "guest_bader_charge_e": 0.75, "largest_move_of_a_sheet_atom_A": 1.24, "cell_moment_muB": {"r²SCAN+rVV10": 0.0, "HSE06+rVV10": 0.0, "rev-vdW-DF2": 0.0, "RPBE": 0.0, "r²SCAN+rVV10 in VASP": 0.0}, "work_function_of_the_upper_face_eV": 4.27, "energy_of_bending_the_sheet_alone_eV": 4.0}, "path": {"about": "From above to below, in r²SCAN+rVV10, without the finer mesh. Energies count from the landing from above, and the images' include the smearing's entropy.", "steps": [{"minimum_eV": 0.0, "height_A": 2.82, "nearest_neighbours_A": {"C": [3.0, 3.06, 3.09]}}, {"hop": "climbed", "top_eV": 1.49, "images_height_A": [2.82, 3.22, 3.31, 2.92, 1.66, 1.54, 1.11, 1.11, 1.39], "images_eV": [0.0, 0.09, 0.12, 0.33, 1.34, 0.73, 0.34, 1.49, 1.19], "images_cell_moment_muB": [1.0, 1.0, 1.0, 1.0, 1.0, 1.0, 1.0, 1.0, 1.0], "its_dips_relaxed": [{"minimum_eV": 0.02, "height_A": 1.42, "nearest_neighbours_A": {"F": [1.97], "C": [2.04]}}]}, {"minimum_eV": 1.19, "height_A": 1.39, "nearest_neighbours_A": {"C": [2.13]}}, {"hop": "climbed", "top_eV": 1.88, "images_height_A": [1.39, 0.88, -0.04, -0.63, -1.13, -1.39], "images_eV": [1.19, 1.49, 1.88, 1.64, 1.3, 1.18], "images_cell_moment_muB": [1.0, 1.0, 0.0, 1.0, 1.0, 1.0]}, {"minimum_eV": 1.19, "height_A": -1.39, "nearest_neighbours_A": {"C": [2.13]}}, {"hop": "a copy of another by symmetry", "top_eV": 1.49, "images_height_A": [-1.39, -1.11, -1.11, -1.54, -1.66, -2.92, -3.31, -3.22, -2.82], "images_eV": [1.19, 1.49, 0.34, 0.73, 1.34, 0.33, 0.12, 0.09, 0.0], "images_cell_moment_muB": [1.0, 1.0, 1.0, 1.0, 1.0, 1.0, 1.0, 1.0, 1.0], "its_dips_relaxed": [{"minimum_eV": 0.02, "height_A": -1.42, "nearest_neighbours_A": {"F": [1.97], "C": [2.04]}}]}, {"minimum_eV": 0.0, "height_A": -2.82, "nearest_neighbours_A": {"C": [3.0, 3.06, 3.09]}}], "crosses_this_far_from_the_axis_A": 0.9, "higher_paths_tops_eV": [2.08]}, "structures": {"about": "Cartesian positions in Å, from r²SCAN+rVV10, of the guest and of 24 of the sheet's atoms about its way.", "cell": [[14.728, 0.0, 0.0], [-7.364, 12.755, 0.0], [0.0, 0.0, 14.0]], "empty": ["C -1.23 3.56 0.01", "C 0.00 2.94 0.24", "C 2.47 -2.84 0.01", "C 2.54 -1.47 0.24", "C 2.54 1.47 -0.24", "C 3.69 0.72 -0.01", "C 1.23 3.56 0.01", "C 2.47 2.84 -0.01", "C 3.69 -0.72 0.01", "C -3.69 0.72 -0.01", "C -2.47 -2.84 0.01", "C -1.23 -3.56 -0.01", "C -3.69 -0.72 0.01", "C -2.54 -1.47 0.24", "C -2.54 1.47 -0.24", "C -2.47 2.84 -0.01", "C 0.00 -2.94 -0.24", "C 1.23 -3.56 -0.01", "F -1.50 -0.87 0.82", "F -1.50 0.87 -0.82", "F 0.00 1.74 0.82", "F 1.50 0.87 -0.82", "F 1.50 -0.87 0.82", "F 0.00 -1.74 -0.82"], "landing_from_above": ["Ag 0.04 -3.01 2.74", "C -1.23 3.56 0.01", "C 0.00 2.94 0.24", "C 2.47 -2.84 -0.01", "C 2.54 -1.47 0.22", "C 2.55 1.47 -0.24", "C 3.69 0.72 -0.01", "C 1.23 3.56 0.01", "C 2.47 2.84 -0.01", "C 3.69 -0.72 0.01", "C -3.69 0.72 0.00", "C -2.47 -2.84 0.00", "C -1.23 -3.56 -0.02", "C -3.69 -0.72 0.01", "C -2.54 -1.47 0.23", "C -2.55 1.47 -0.24", "C -2.47 2.84 -0.01", "C 0.00 -2.94 -0.26", "C 1.23 -3.56 -0.03", "F -1.49 -0.87 0.80", "F -1.51 0.87 -0.83", "F 0.00 1.73 0.81", "F 1.51 0.87 -0.83", "F 1.50 -0.87 0.79", "F 0.00 -1.74 -0.85"], "top_of_the_path": ["Ag 0.45 -0.79 -0.05", "C -1.22 3.56 0.02", "C 0.01 2.96 0.25", "C 2.46 -2.88 -0.01", "C 2.46 -1.44 0.25", "C 2.55 1.54 -0.30", "C 3.68 0.73 -0.14", "C 1.23 3.58 0.03", "C 2.47 2.88 -0.01", "C 3.66 -0.69 -0.13", "C -3.71 0.73 -0.02", "C -2.47 -2.82 0.13", "C -1.23 -3.52 0.12", "C -3.72 -0.70 0.02", "C -2.60 -1.45 0.30", "C -2.56 1.47 -0.23", "C -2.47 2.84 -0.01", "C 0.01 -2.87 -0.29", "C 1.26 -3.58 -0.04", "F -1.60 -0.79 0.96", "F -1.50 0.85 -0.81", "F 0.02 1.73 0.82", "F 1.47 1.01 -0.96", "F 2.27 -1.20 1.68", "F -0.12 -2.58 -1.72"]}, "run_times": ["relaxation with r²SCAN+rVV10 in our DFT code (2 atoms): 4 s on 8 vCPUs (AMD EPYC).", "starting structures, relaxed by the learned potential PET-MAD-S 1.6 (72 atoms): 56 s on 4 vCPUs (AMD EPYC).", "r²SCAN+rVV10 relaxations in our DFT code, with searches for lower electronic states, 19 runs (72 to 73 atoms): 156 to 531 s each on 16 vCPUs (AMD EPYC, Intel Xeon).", "a search for resting places and paths, by the learned potential PET-MAD-S 1.6 (73 atoms): 1,997 s on 8 vCPUs (AMD EPYC).", "r²SCAN+rVV10 climbing elastic band in our DFT code, with a search for lower electronic states at its top, 4 runs (73 atoms): 1,628 to 5,311 s each on 16 vCPUs (AMD EPYC).", "single points in our DFT code, with searches for lower electronic states, by r²SCAN+rVV10, rev-vdW-DF2, RPBE, 5 runs (1 to 73 atoms): 57 to 683 s each on 16 vCPUs (AMD EPYC, Intel Xeon 6975P-C).", "HSE06+rVV10 single point in our DFT code, started from r²SCAN+rVV10's, with searches for lower electronic states, 3 runs (1 to 73 atoms): 14 to 38 s each on one H200.", "single points in our DFT code, with searches for lower electronic states, by r²SCAN+rVV10 (72 atoms): 169 s on 16 vCPUs (AMD EPYC).", "HSE06+rVV10 single point in our DFT code, started from r²SCAN+rVV10's, with searches for lower electronic states (72 atoms): 44 s on one H100.", "r²SCAN+rVV10 relaxation of the solid metal in our DFT code (1 atoms): 18 s on 8 vCPUs (AMD EPYC)."]}